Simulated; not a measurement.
{"formula": "Sr5N2Se2", "space_group": "C2/m", "property": "lattice thermal conductivity", "of": {"temperature_K": 300}, "method": {"name": "the phonons' Boltzmann equation with three-phonon, four-phonon and isotope scattering, and wave-like tunnelling between branches, on forces from r²SCAN+rVV10", "program": "The DFT code, phono3py 4.13 and FourPhonon 1.3, with our own scripts for the force constants", "known_error": "In our test of r²SCAN near 300 K on 7 crystals with such strongly damped phonons, it was typically a factor of 1.4 from the measured value, and mostly too low."}, "notes": ["The crystal is taken as perfectly ordered, and any mixing of its elements on one kind of site, as in a solid solution, would usually lower the conductivity, and greatly if their masses differ widely.", "The conductivity is a mean over directions, for the perfect lattice as it is at 0 K, whether or not that survives to this temperature.", "The force constants were fitted to the forces in 158 randomly displaced supercells, with Born charges found by perturbation theory with r²SCAN.", "The strongest bonds set the cubic forces' share, which says little of a loosely held atom.", "The carriers' medians are weighted by the heat that each mode carries, and that of the free path needn't be the product of the other two. These medians follow whichever modes still carry the heat, so more scattering can raise them.", "Branches are counted from the lowest at each wavevector.", "The phonons' mesh has 1,170 wavevectors, and a listed mode's share of the heat is that of all its equivalent wavevectors together. The modes nearest Γ also stand for the longer waves that the mesh misses, so their shares, and those of the lowest frequencies, depend on the mesh.", "Tunnelling between branches is in the conductivity, and is left out of the shares of the heat and of the medians.", "An element's sites are numbered in the order in which the structure lists them.", "Wavevectors q are in the reciprocal axes of the conventional cell."], "caution": "Some of these results are doubtful; see the notes after them.", "structure": {"cell": {"a": 14.124, "b": 5.053, "c": 8.008, "beta": 124.79}, "sites": [["Sr", "2a", 0, 0, 0], ["Sr", "4i", 0.1185, 0, 0.7313], ["Sr", "4i", 0.3494, 0, 0.6105], ["N", "4i", 0.1138, 0, 0.4171], ["Se", "4i", 0.3782, 0, 0.0389]], "relaxed_in": "r²SCAN+rVV10", "starting_structure": "a calculated one from the Alexandria database"}, "values": {"conductivity_W_per_m_K": 2.0, "conductivity_by_axis_W_per_m_K": {"a": 2.0, "b": 2.4, "c": 1.8}, "principal_conductivities_W_per_m_K": [1.7, 2.0, 2.4], "isotopically_pure_conductivity_W_per_m_K": 2.0, "conductivity_in_100_nm_grains_W_per_m_K": 1.5, "conductivity_by_axis_within_one_100_nm_grain_W_per_m_K": {"a": 1.4, "b": 1.8, "c": 1.4}, "frequency_below_which_heat_is_carried_in_100_nm_grains_cm-1": {"50%": 57, "90%": 173}, "percent_of_heat_by_the_lowest_three_branches_in_100_nm_grains": 56, "lattice_thermal_diffusivity_mm2_per_s": 1.4, "isochoric_heat_capacity_MJ_per_m3_K": 1.49, "heat_carriers": {"median_free_path_nm": 21, "median_speed_km_per_s": 2.6, "median_lifetime_ps": 7.3, "percent_of_heat_capacity_that_carries_half_the_heat": 0.75}, "frequency_below_which_heat_is_carried_cm-1": {"50%": 39, "90%": 145}, "percent_of_heat_by_frequency_cm-1": {"0 to 50": 59, "50 to 100": 22, "100 to 150": 10, "150 to 200": 3, "200 to 250": 0, "250 to 300": 2, "over 300": 5}, "percent_of_heat_by_branch": {"1": 17, "2": 36, "3": 16, "4": 4, "5": 3, "6": 3, "7 to 27": 22}, "modes_that_carry_the_most_heat": [{"branch": 2, "at": "q = (0, 1/13, 0)", "equivalent_wavevectors": 2, "frequency_cm-1": 14, "speed_km_per_s": 2.8, "lifetime_ps": 210, "percent_of_heat": 5.3}, {"branch": 2, "at": "q = (1/5, 0, 0)", "equivalent_wavevectors": 2, "frequency_cm-1": 16, "speed_km_per_s": 2.8, "lifetime_ps": 190, "percent_of_heat": 4.6}, {"branch": 1, "at": "q = (0, 1/13, 0)", "equivalent_wavevectors": 2, "frequency_cm-1": 13, "speed_km_per_s": 2.6, "lifetime_ps": 98, "percent_of_heat": 2.1}, {"branch": 2, "at": "q = (2/9, 0, −1/9)", "equivalent_wavevectors": 2, "frequency_cm-1": 15, "speed_km_per_s": 2.7, "lifetime_ps": 88, "percent_of_heat": 2.0}, {"branch": 3, "at": "q = (0, 1/13, 0)", "equivalent_wavevectors": 2, "frequency_cm-1": 23, "speed_km_per_s": 4.4, "lifetime_ps": 31, "percent_of_heat": 1.9}, {"branch": 1, "at": "q = (1/5, 0, 0)", "equivalent_wavevectors": 2, "frequency_cm-1": 14, "speed_km_per_s": 2.9, "lifetime_ps": 70, "percent_of_heat": 1.8}, {"branch": 3, "at": "q = (2/9, 0, −1/9)", "equivalent_wavevectors": 2, "frequency_cm-1": 24, "speed_km_per_s": 4.2, "lifetime_ps": 31, "percent_of_heat": 1.8}, {"branch": 3, "at": "q = (1/45, 1/13, −1/9)", "equivalent_wavevectors": 4, "frequency_cm-1": 34, "speed_km_per_s": 4.5, "lifetime_ps": 16, "percent_of_heat": 1.8}], "heat_capacity_weighted_anharmonic_linewidth_percent_of_frequency": 4.6, "cubic_forces_at_classical_thermal_displacements_percent_of_harmonic": 18, "four_phonon_percent_of_heat_carrying_phonons_scattering": 13, "tunnelling_percent_of_conductivity": 13}, "ground_state": {"method": "r²SCAN+rVV10", "program": "dft", "energy_above_hull_meV_per_atom": 67, "magnetic_order": "none"}, "notes_on_the_results": {"notes": ["The direction of the lowest principal value lies 2° from the normal to a and b.", "The conductivity would be 17% higher without four-phonon scattering, and unchanged in the relaxation-time approximation.", "Our own correction for the longest sound waves, which phono3py's mesh samples poorly, gives 12% of the conductivity.", "The grains' walls are taken to scatter every phonon. The conductivity in grains includes 0.26 W/(m K) of tunnelling, which was calculated again with the walls' scattering added to the modes' widths. The values by axis within one grain include tunnelling.", "Tunnelling isn't calculated again for the mean values without four-phonon scattering and with one isotope of each element, but is held at 0.26 W/(m K).", "By the fitted force constants, the lowest optical mode at Γ is 60 cm⁻¹, with 92% of its kinetic energy on Sr (46% on Sr1 and 33% on Sr2); and the lowest mode of the waves that double the cell, at q = (1, 0, 1/2), is 36 cm⁻¹, with 86% of its kinetic energy on Sr (43% on Sr1 and 40% on Sr3) and 12% on Se. Under 40 cm⁻¹ the fit can be off by tens of cm⁻¹, and can hide a weak instability. A mode can be low because its atoms are heavy, so these shares needn't show which atom is held most loosely.", "At 300 K its phonons are strongly damped. Heat then also shifts their frequencies, which is left out, and can change the value by a third or more.", "A separate calculation of its harmonic spectrum, by frozen waves, found no imaginary mode at its own wavevectors.", "The remaining notes are on the crystal's structure and ground state.", "At its size, the gap in r²SCAN+rVV10 is typically 20 to 40% too narrow, by our tests, and can be under half the real one."]}, "run_times": {"this_property": ["Drawing of randomly displaced supercells: 2 s on 4 vCPUs (AMD EPYC).", "r²SCAN+rVV10 single point, 154 runs: from 7 s (27 atoms, 12 k-points) to 29 s (45 atoms, 8 k-points) on 16 vCPUs, summing to 33 min.", "r²SCAN+rVV10 single point, 8 runs (27 atoms): from 16 s to 18 s (both of those: 8 k-points) on 4 vCPUs (AMD EPYC), summing to 2.3 min.", "r²SCAN DFPT permittivity and Born charges with their ground state (9 atoms, 96 k-points, further k-points of its own for the field's response): 31 s on 16 vCPUs (AMD EPYC).", "phono3py and FourPhonon, phonon Boltzmann transport with three-phonon scattering and randomly sampled four-phonon processes, after a fit of force constants to given forces (9 atoms, 1,170 three-phonon q-points): 4.6 min on 16 vCPUs (Intel Xeon).", "Together these used 10 vCPU-hours."]}}